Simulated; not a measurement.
{"formula": "SrCuScS3", "space_group": "Cmcm", "property": "point defect", "of": {"defect": "Sc vacancy"}, "method": {"name": "r²SCAN supercell at one k-point, searched from several starting structures in PBEsol, corrected for its size, and set against HSE06's band edges", "program": "VASP 6.6.1, with our DFT code for the band edges and the permittivity, and pydefect 0.10.1 for the correction"}, "notes": ["Charges from +1 to −3 were calculated, in a supercell of 60 atoms whose images lie 9.7 Å apart. There, at one mean-value k-point, away from Γ, VASP relaxed 25 defect structures with PBEsol, and then, with r²SCAN, the best at each charge that the defect held. A relaxation stops, often at its first step in the second functional, once it is predicted to gain under 4 meV more in the first or 8 meV in the second, and that gain is counted. One that runs out of steps may have up to 50 meV left. The size correction (after Kumagai and Oba) uses a static permittivity of 13 to 21 by axis.", "At a charge of −1 or above, the vacancy's holes can bond the anions around it in many ways. So further starting structures brought those anions together, or moved one towards the empty site. The most promising new structures, if any, were also relaxed in r²SCAN, and count where it finds them clearly lower. A still lower one isn't ruled out.", "Only the nearest neighbours are listed, so longer bonds may be left out.", "The remaining notes are on the crystal's structure and ground state.", "r²SCAN puts Cu's and Ag's filled d levels too high, so such a compound's gap is typically 0.6 to 1.1 eV too narrow, and can close."], "structure": {"cell": {"a": 3.827, "b": 12.906, "c": 9.744}, "sites": [["Sr", "4c", 0, 0.2522, 0.25], ["Cu", "4c", 0, 0.5292, 0.25], ["Sc", "4a", 0, 0, 0], ["S", "4c", 0, 0.9275, 0.25], ["S", "8f", 0, 0.3679, 0.5587]], "relaxed_in": "r²SCAN", "starting_structure": "a calculated one, made by putting other elements into a structure from the Materials Project or the Crystallography Open Database and relaxing it with the learned potential PET-OMat"}, "values": {"host_band_gap_eV": 1.89, "stable_charges": null, "transition_levels": [{"charges": "-2/-3", "above_valence_band_eV": null, "below_conduction_band_eV": null}], "formation_energy_with_fermi_level_at_valence_band_top_eV": {"-2": null, "-3": 3.81}, "formation_energy_with_fermi_level_in_mid_gap_eV": 0.98, "growth_for_these_energies": {"favours_the_defect": "most", "chemical_potentials_from_elements_at_0_K_eV": {"Sc": -5.62}, "in_equilibrium_with": ["solid SrS from the Materials Project", "solid Cu₂ScS₄ from our own calculations"]}, "opposite_growth": {"chemical_potentials_from_elements_at_0_K_eV": {"Sc": -3.77}, "in_equilibrium_with": ["elemental Cu", "solid SrS from the Materials Project", "solid SrSc₂S₄ from the Materials Project"], "adds_to_formation_energy_eV": 1.85}}, "ground_state": {"method": "r²SCAN", "program": "our DFT code", "energy_above_hull_meV_per_atom": 0, "magnetic_order": "none"}, "notes_on_the_results": {"notes": ["Aligned by the mean electrostatic potential, HSE06's valence-band top lies 0.56 eV below r²SCAN's, and its conduction-band bottom 0.16 eV above r²SCAN's, whose gap is 1.17 eV with the supercell's settings. Unless it is said below, a deep level stays put while those edges move, so its depth changes by that edge's shift.", "The level (−2/−3) isn't settled: at a charge of −2, the search for a trapped hole found only one that has at most a quarter of its orbital on any one atom, and whose depth this method can't give.", "At a charge of −3, its 6 nearest S (at first 2.62 Å away) move by up to 0.2 Å outwards, and its 4 nearest Cu (at first 3.12 Å away) move about 0.05 Å inwards. At a charge of 0, with one unpaired electron and 53% of the atoms' spin on three Cu and two S, its 6 nearest S (at first 2.62 Å away) move by up to 0.2 Å outwards and 0.6 Å inwards, and its 4 nearest Cu (at first 3.12 Å away) move about 0.05 Å inwards, and two S have formed a bond of 2.14 Å. At a charge of +1, one S atom nearby moves 1.8 Å towards the site, and then has 1 S at 2.08 Å and 2 Cu at 2.30 to 2.40 Å.", "This method gives each carrier all of its band edge's move from r²SCAN to HSE06, or none of it, though a carrier may really take a part. Carriers that several atoms near the defect share are given none, which may leave the calculated state too low at a charge of +1 and 0. So the energy at a charge of +1 or 0 turns on that, and isn't settled. That leaves the list of stable charges and the levels (+1/0) and (0/−3) unsettled.", "These further numbers aren't settled. A state at a charge of −2 isn't counted, since a carrier might trap itself more deeply. The formation energy in mid-gap is then 0.96 eV, under the conditions of growth that favour the defect most. At a charge of −2 the search for a trapped hole found one that is bound, but only 12% of it lies on its leading atom.", "The closed shell at a charge of −1 came out unstable beside a stable open one, from whose structure it wasn't started. So a lower form or spin of it may have been missed, and its energy and levels aren't settled. A separate search, for the crystal's doping limits, found this defect lower at a charge of −2. So which charges are stable isn't settled, nor is any level or energy that this undercuts. Whether a charge more positive than −2 is stable isn't known, since that turns on an energy that this method can't give.", "With the Fermi level near enough to the conduction-band bottom its energy is below zero, so it would form until it had pushed the Fermi level back.", "Separate calculations, on this crystal or similar ones, suggest that, at a charge of −1 or −2, the vacancy may have a lower structure than this search found, in which an atom of another element has left its own site for the empty one. So the values that this is estimated to change most aren't given, and others may be off by some tenths of an eV. The other values and notes are for the structures that were found, which may persist behind a barrier that wasn't calculated.", "At some charges this defect may be lower with a carrier that traps itself beside it, since such a trap wasn't sought at every charge. So the values that this is likeliest to change aren't given, and the others are for the structures that were found."], "on_the_method": {"known_error": "This sort of defect wasn't checked systematically, but donors' levels deeper than 0.1 eV were 0.4 eV from measured ones on average, and anion vacancies' 0.6 eV; formation energies were 0.5 eV off for Schottky and Frenkel pairs, nearly all in halides, and a like calculation of neutral oxygen vacancies was 0.8 eV off."}}, "run_times": {"this_property": ["Our DFT code, r²SCAN single point (12 atoms, 48 k-points): 9 s on 4 vCPUs (Intel Xeon).", "Our DFT code, HSE06 single point with band energies (12 atoms, 96 k-points, bands at 1 k-point): 73 s on 16 vCPUs (AMD EPYC).", "Our DFT code, r²SCAN single point with band energies (12 atoms, 96 k-points, bands at 4 k-points): 16 s on 4 vCPUs (Intel Xeon).", "Our DFT code, r²SCAN DFPT Γ-point phonons, permittivity and Born charges with their ground state (12 atoms, 96 k-points, further k-points of its own for the field's response): 53 s on 16 vCPUs (AMD EPYC).", "pydefect, finite-size charge corrections, 35 runs: 2 to 5 s each on 4 vCPUs, summing to 89 s.", "Its runs, timed or not, include those on the perfect crystal, and any on an element, but not those behind its hull of competing phases."]}}